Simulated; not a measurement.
{"formula": "SrNi2P3", "space_group": "P2_1/c", "property": "electric field gradients and quadrupole couplings", "method": {"name": "r²SCAN", "program": "our DFT code", "known_error": "In our tests on 74 crystals, 83 quadrupole couplings of various elements lay typically 10% from the measured ones, and within 25% four times in five, though small ones can be far off."}, "notes": ["The gradients are for atoms at rest. Vzz is the tensor's principal value of largest size. A coupling is the size of eQVzz/h, for the isotope's tabulated quadrupole moment Q (Stone, IAEA, INDC(NDS)-0833, 2021). A site's number counts its element's sites in the structure's order."], "caution": "Some of these results are doubtful; see the notes after them.", "values": {"sites": {"Sr": {"Vzz_1e21_V_per_m2": -7.8, "asymmetry": 0.19, "isotope": "87Sr", "quadrupole_coupling_size_MHz": 57.5, "highest_NQR_line_MHz": 9.55}, "Ni1": {"Vzz_1e21_V_per_m2": -2.43, "asymmetry": 0.75, "Vzz_axis": "at 77° to its shortest bond (to P)", "isotope": "61Ni", "quadrupole_coupling_size_MHz": 9.52, "highest_NQR_line_MHz": 5.19}, "Ni2": {"Vzz_1e21_V_per_m2": -1.04, "asymmetry": 0.37, "Vzz_axis": "at 16° to its shortest bond (to P)", "isotope": "61Ni", "quadrupole_coupling_size_MHz": 4.06, "highest_NQR_line_MHz": 2.08}, "Ni3": {"Vzz_1e21_V_per_m2": 1.77, "asymmetry": 0.93, "Vzz_axis": "towards a neighbouring P", "isotope": "61Ni", "quadrupole_coupling_size_MHz": 6.94, "highest_NQR_line_MHz": 3.94}, "P1": {"Vzz_1e21_V_per_m2": 5.96, "asymmetry": 0.23}, "P2": {"Vzz_1e21_V_per_m2": 4.15, "asymmetry": 0.59}, "P3": {"Vzz_1e21_V_per_m2": 5.21, "asymmetry": 0.4}}}, "structure": {"cell": {"a": 8.059, "b": 5.467, "c": 10.714, "beta": 107.16}, "sites": [["Sr", "4e", 0.2438, 0.055, 0.3508], ["Ni", "2a", 0, 0, 0], ["Ni", "2b", 0.5, 0, 0], ["Ni", "4e", 0.3366, 0.5272, 0.1645], ["P", "4e", 0.0787, 0.1262, 0.5746], ["P", "4e", 0.2726, 0.6146, 0.5733], ["P", "4e", 0.4592, 0.1745, 0.1724]], "relaxed_in": "r²SCAN", "starting_structure": "a guess, made by putting other elements into a known structure and scaling its cell"}, "ground_state": {"method": "r²SCAN", "program": "our DFT code", "energy_above_hull_meV_per_atom": 42, "magnetic_order": "none"}, "notes_on_the_results": {"notes": ["By Löwdin's projections, Ni1's d orbitals hold 8.86 electrons, and dxy + dx²−y² − (dxz + dyz)/2 − dz² is −0.47, with z along the axis of Vzz; Ni2's d orbitals hold 8.92 electrons, and dxy + dx²−y² − (dxz + dyz)/2 − dz² is +0.21, with z along the axis of Vzz; Ni3's d orbitals hold 8.85 electrons, and dxy + dx²−y² − (dxz + dyz)/2 − dz² is +0.15, with z along the axis of Vzz. These counts move charge from anions to cations, so they compare only between sites with like neighbours, and to about 0.03 electron. A positive imbalance makes Vzz more positive, but uneven p orbitals, which aren't counted, often outweigh it.", "The gradient at Ni1, Ni2 and Ni3 is less sure than the known error says. In our repeats of gradients over 0.3 × 10²¹ V/m² that passed our other checks, our DFT code's and VASP's sizes differed by over a quarter at 17 of 48 sites of Ni and 12 of 44 of Ir, against 4% of all others.", "Where the asymmetry is near 1, Vzz's sign and axis say little.", "The remaining notes are on the crystal's structure and ground state.", "In r²SCAN, a gap as narrow as this crystal's is often half the real one, or less."]}, "run_times": {"this_property": ["Our DFT code, r²SCAN single point with electric field gradients (24 atoms, 96 k-points): 27 s on 16 vCPUs (AMD EPYC).", "Our DFT code, r²SCAN single point (24 atoms, 96 k-points): 24 s on 16 vCPUs (AMD EPYC).", "Together these used 14 vCPU-minutes."]}}